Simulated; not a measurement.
{"formula": "Ba2CuZnO2Se2", "space_group": "P3m1", "property": "lattice thermal conductivity", "of": {"temperature_K": 300}, "method": {"name": "the phonons' Boltzmann equation with three-phonon, four-phonon and isotope scattering but none by electrons or spins, and wave-like tunnelling between branches, on forces from r²SCAN", "program": "The DFT code, phono3py 4.13 and FourPhonon 1.3, with our own scripts for the force constants", "known_error": "In our test on six metals, against the lattice's part in published calculations that have the electrons' scattering, three came within 15% and three were about 2 to 4 times too high, and four carbides and nitrides that we checked for their high values were 4 to 9 times too high."}, "notes": ["The crystal is taken as perfectly ordered, and any mixing of its elements on one kind of site, as in a solid solution, would usually lower the conductivity, and greatly if their masses differ widely.", "The conductivity is a mean over directions, for the perfect lattice as it is at 0 K, whether or not that survives to this temperature.", "The force constants were fitted to the forces in 170 randomly displaced supercells, without the long-range forces of Born charges, which need a gap.", "The forces are those of the ferromagnetic state that was calculated, at 0 K. Heat that the spins carry is left out, and so is their scattering of phonons. That scattering would lower the lattice's part, above all where the spins are disordered.", "In r²SCAN the crystal has no gap, or one of under 0.1 eV. Heat that electrons carry, which is most of a good metal's, is left out, and so is their scattering of phonons. In our test, InAs, InSb and black phosphorus, whose calculated gaps are under 0.1 eV, came within 13% of their measured conductivities. Cu, TiC and θ-TaN came within 15% of the lattice's part in published calculations that have that scattering, but W was 4 times as high. Al was about 2 to 3.5 times as high as published even without it. TiN, HfN, TaC and NbC, which were checked for their high values, were 4 to 9 times as high as published lattice parts.", "The strongest bonds set the cubic forces' share, which says little of a loosely held atom.", "The carriers' medians are weighted by the heat that each mode carries, and that of the free path needn't be the product of the other two. These medians follow whichever modes still carry the heat, so more scattering can raise them.", "Branches are counted from the lowest at each wavevector.", "The phonons' mesh has 1,445 wavevectors, and a listed mode's share of the heat is that of all its equivalent wavevectors together. The modes nearest Γ also stand for the longer waves that the mesh misses, so their shares, and those of the lowest frequencies, depend on the mesh.", "Tunnelling between branches is in the conductivity, and is left out of the shares of the heat and of the medians.", "An element's sites are numbered in the order in which the structure lists them.", "The heat capacity and the diffusivity too are the vibrations' alone.", "The supercells' electrons are smeared by 0.2 eV, which weakens any anomaly that comes from the Fermi surface.", "Wavevectors q are in the reciprocal axes of the conventional cell.", "The remaining notes are on the crystal's structure and ground state.", "r²SCAN binds monovalent Cu in oxides too weakly against divalent Cu and the metal, by about 0.1 eV for each Cu atom in our test against measurement. So it makes Cu₂O unstable against CuO and Cu, though the real one is stable.", "r²SCAN can give a metal moments that are too large, or that the real one lacks, and can choose the wrong order."], "caution": "The crystal's structure or ground state is in some doubt; see the notes after the results.", "structure": {"cell": {"a": 4.144, "c": 12.149}, "sites": [["Ba", "1a", 0, 0, 0], ["Ba", "1b", "1/3", "2/3", 0.4928], ["Cu", "1c", "2/3", "1/3", 0.2219], ["Zn", "1c", "2/3", "1/3", 0.7163], ["O", "1c", "2/3", "1/3", 0.0667], ["O", "1c", "2/3", "1/3", 0.5608], ["Se", "1a", 0, 0, 0.2803], ["Se", "1b", "1/3", "2/3", 0.788]], "relaxed_in": "r²SCAN", "starting_structure": "a calculated one from the Open Quantum Materials Database"}, "values": {"conductivity_W_per_m_K": 2.3, "conductivity_by_axis_W_per_m_K": {"a": 2.7, "b": 2.7, "c": 1.5}, "isotopically_pure_conductivity_W_per_m_K": 2.3, "conductivity_in_100_nm_grains_W_per_m_K": 1.8, "conductivity_by_axis_within_one_100_nm_grain_W_per_m_K": {"a": 2.2, "b": 2.2, "c": 0.99}, "frequency_below_which_heat_is_carried_in_100_nm_grains_cm-1": {"50%": 54, "90%": 130}, "percent_of_heat_by_the_lowest_three_branches_in_100_nm_grains": 49, "lattice_thermal_diffusivity_mm2_per_s": 1.4, "isochoric_heat_capacity_MJ_per_m3_K": 1.69, "heat_carriers": {"median_free_path_nm": 15, "median_speed_km_per_s": 1.8, "median_lifetime_ps": 8.1, "percent_of_heat_capacity_that_carries_half_the_heat": 2.3}, "frequency_below_which_heat_is_carried_cm-1": {"50%": 45, "90%": 113}, "percent_of_heat_by_frequency_cm-1": {"0 to 50": 56, "50 to 100": 31, "100 to 150": 7, "150 to 200": 1, "200 to 250": 0, "250 to 300": 0, "300 to 350": 4, "over 350": 2}, "percent_of_heat_by_branch": {"1": 21, "2": 19, "3": 18, "4": 7, "5": 8, "6": 3, "7 to 24": 24}, "modes_that_carry_the_most_heat": [{"branch": 3, "at": "q = (1/17, 0, 0)", "equivalent_wavevectors": 6, "frequency_cm-1": 22, "speed_km_per_s": 3.9, "lifetime_ps": 40, "percent_of_heat": 4.7}, {"branch": 1, "at": "q = (1/17, 0, 0)", "equivalent_wavevectors": 6, "frequency_cm-1": 10, "speed_km_per_s": 1.9, "lifetime_ps": 120, "percent_of_heat": 3.1}, {"branch": 3, "at": "q = (0, 0, 1/5)", "equivalent_wavevectors": 2, "frequency_cm-1": 21, "speed_km_per_s": 3.8, "lifetime_ps": 55, "percent_of_heat": 2.3}, {"branch": 2, "at": "q = (1/17, 0, 1/5)", "equivalent_wavevectors": 6, "frequency_cm-1": 17, "speed_km_per_s": 2.1, "lifetime_ps": 67, "percent_of_heat": 2.0}, {"branch": 2, "at": "q = (0, 1/17, 1/5)", "equivalent_wavevectors": 6, "frequency_cm-1": 17, "speed_km_per_s": 2.1, "lifetime_ps": 65, "percent_of_heat": 2.0}, {"branch": 2, "at": "q = (1/17, 0, 0)", "equivalent_wavevectors": 6, "frequency_cm-1": 11, "speed_km_per_s": 2.1, "lifetime_ps": 48, "percent_of_heat": 1.6}, {"branch": 3, "at": "q = (1/17, 0, 1/5)", "equivalent_wavevectors": 6, "frequency_cm-1": 30, "speed_km_per_s": 3.7, "lifetime_ps": 16, "percent_of_heat": 1.5}, {"branch": 3, "at": "q = (0, 1/17, 1/5)", "equivalent_wavevectors": 6, "frequency_cm-1": 30, "speed_km_per_s": 3.7, "lifetime_ps": 14, "percent_of_heat": 1.3}], "heat_capacity_weighted_anharmonic_linewidth_percent_of_frequency": 2.9, "cubic_forces_at_classical_thermal_displacements_percent_of_harmonic": 25, "four_phonon_percent_of_heat_carrying_phonons_scattering": 10, "tunnelling_percent_of_conductivity": 4}, "ground_state": {"method": "r²SCAN", "program": "dft", "energy_above_hull_meV_per_atom": 95, "magnetic_order": "ferromagnetic", "kind_of_order_is_decided_in_this_method": false}, "notes_on_the_results": {"notes": ["The conductivity would be 15% higher without four-phonon scattering, and 3% lower in the relaxation-time approximation.", "Our own correction for the longest sound waves, which phono3py's mesh samples poorly, gives 9% of the conductivity.", "The grains' walls are taken to scatter every phonon. The conductivity in grains includes 0.09 W/(m K) of tunnelling, which was calculated again with the walls' scattering added to the modes' widths. The values by axis within one grain include tunnelling.", "Tunnelling isn't calculated again for the mean values without four-phonon scattering and with one isotope of each element, but is held at 0.09 W/(m K).", "By the fitted force constants, the lowest optical mode at Γ is 46 cm⁻¹, moving the atoms mostly perpendicular to c, with 54% of its kinetic energy on Ba (29% on Ba1 and 26% on Ba2), 17% on Se, 12% on Zn and 11% on Cu; and the lowest mode of the waves that double the cell, at A, is 27 cm⁻¹, moving the atoms mostly perpendicular to c, with 48% of its kinetic energy on Ba (41% on Ba2), 25% on Se (23% on Se2) and 21% on Zn. Under 40 cm⁻¹ the fit can be off by tens of cm⁻¹, and can hide a weak instability. A mode can be low because its atoms are heavy, so these shares needn't show which atom is held most loosely.", "A separate calculation of its harmonic spectrum, by frozen waves, found no imaginary mode at its own wavevectors.", "The remaining notes are on the crystal's structure and ground state.", "The magnetic order is undecided, since the lowest states are too close to rank with confidence."]}, "run_times": {"this_property": ["Drawing of randomly displaced supercells: 2 s on 4 vCPUs (AMD EPYC).", "r²SCAN single point, 174 runs (spin-polarised): from 20 s (24 atoms, 32 k-points) to 2.4 min (40 atoms, 54 k-points) on 16 vCPUs, summing to 1.9 h.", "phono3py and FourPhonon, phonon Boltzmann transport with three-phonon scattering and randomly sampled four-phonon processes, after a fit of force constants to given forces (8 atoms, 1,445 three-phonon q-points): 5.6 min on 16 vCPUs (Intel Xeon).", "Together these used 32 vCPU-hours."]}}